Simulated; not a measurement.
{"formula": "Rb2SeI2Br4", "space_group": "I4/m", "property": "band gap", "method": {"name": "HSE06, without phonons or spin–orbit coupling, but for the values that name the coupling", "program": "dft", "known_error": "In our tests on 150 semiconductors to which it gave 1 to 4 eV, HSE06 missed the measured gap by 0.3 eV on average, and was up to about 1 eV too narrow in ionic ones."}, "notes": ["The change that spin–orbit coupling makes to the gap is from HSE06 made self-consistent with it.", "In our tests on 16 gaps under 4 eV, HSE06 with the coupling was 0.2 eV narrower than measured on average, and it can be 1 eV narrower in an ionic crystal.", "Coordinates of k are in the reciprocal axes of the conventional cell."], "structure": {"cell": {"a": 7.582, "c": 10.926}, "sites": [["Rb", "4d", 0, 0.5, 0.25], ["Se", "2a", 0, 0, 0], ["I", "4e", 0, 0, 0.2564], ["Br", "8h", 0.2159, 0.2644, 0]], "relaxed_in": "r²SCAN+rVV10", "starting_structure": "a calculated one, made by putting other elements into a structure from the Materials Project or the Crystallography Open Database and relaxing it with the learned potential PET-OMat"}, "values": {"band_gap_eV": 1.88, "gap_type": "indirect", "valence_top_at": "zone-boundary point k = (0, 0, 1)", "conduction_bottom_at": "zone-boundary point k = (0.5, 0, 0.5)", "least_direct_gap_eV": 2.22, "least_direct_gap_at": "zone-boundary point k = (0.5, 0, 0.5)", "band_gap_with_spin_orbit_eV": 1.77, "least_direct_gap_with_spin_orbit_eV": 2.0}, "ground_state": {"method": "r²SCAN+rVV10", "program": "dft", "energy_above_hull_meV_per_atom": 21, "band_gap_eV": 1.38, "band_gap_with_spin_orbit_eV": 1.19, "magnetic_order": "none"}, "run_times": {"this_property": ["HSE06 single point (9 atoms, 4×4×4 k-mesh): 22 s on 16 vCPUs (Intel Xeon).", "HSE06 single point with band energies (9 atoms, 16 k-points, bands at 1 k-point): 10 s on 16 vCPUs (Intel Xeon).", "HSE06+SOC single point with band energies (9 atoms, 16 k-points, bands at 1 k-point): 64 s on 16 vCPUs (Intel Xeon).", "Together these used 26 vCPU-minutes."]}}